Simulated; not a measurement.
{"formula": "MnCu2Al3", "space_group": "P4/mmm", "property": "orbital make-up of the electronic states", "method": {"name": "r²SCAN, with Löwdin's projections of the states", "program": "our DFT code", "known_error": "In our tests on 61 crystals, our DFT code and VASP agreed within 0.05 eV on a centre and 1 point on a share nine times in ten, but another choice of orbitals often changes a share by 10 to 60% of itself, and typically moves a centre by 0.1 eV, or by 0.3 for an early metal's d and 0.7 for a metal's p."}, "notes": ["Our DFT code projects the states on free atoms' orbitals, made orthogonal by Löwdin's method, and our own script averages over energy, so counts and shares are approximate.", "A shell's centre is the mean energy of the middle 80% of its filled states, over all its element's atoms, and its marks are the means around their 10% and 90% points. Its count includes its share of the bonds, so a formally empty shell has one too.", "Energies are from the Fermi level, and states are counted down to −12 eV, or −17 for Al 3p. A shell may have gaps between its marks, so its centre is a mean and needn't be a level. Weight in a distant band can pull a mark far out, and the centre too.", "Densities of states are of both spins, and are converged to about 5%, except beside narrow peaks and in dips. Those at the Fermi level are averaged over about 0.1 eV, so beside a steep edge they take in its tail.", "The rest of the states lies in shells that aren't named, such as most elements' outer s, or in no orbital, as between the atoms. Most metals' empty p shells aren't projected on, so their neighbours' counts and shares take in part of that weight.", "The remaining notes are on the crystal's structure and ground state.", "r²SCAN can give a metal moments that are too large, or that the real one lacks, and can choose the wrong order."], "caution": "The crystal's structure or ground state is in some doubt; see the notes after the results.", "structure": {"cell": {"a": 2.85, "c": 9.713}, "sites": [["Mn", "1a", 0, 0, 0], ["Cu", "2g", 0, 0, 0.3395], ["Al", "1d", 0.5, 0.5, 0.5], ["Al", "2h", 0.5, 0.5, 0.1736]], "relaxed_in": "r²SCAN", "starting_structure": "a calculated one from the Alexandria database"}, "values": {"filled_shells": {"Mn 3d": {"electrons_per_atom": 5.9, "centre_eV": -2.51, "lower_mark_eV": -4.4, "upper_mark_eV": -0.8}, "Cu 3d": {"electrons_per_atom": 9.7, "centre_eV": -4.4, "lower_mark_eV": -5.6, "upper_mark_eV": -3.3}, "Al 3p": {"electrons_per_atom": 2.5, "centre_eV": -4.47, "lower_mark_eV": -8.6, "upper_mark_eV": -1.1}}, "states_at_the_fermi_level_per_eV_per_atom": 0.25, "mean_states_per_eV_per_atom_in_ranges_from_the_fermi_level": {"−1.5 to 0 eV": 0.35, "−0.3 to 0 eV": 0.31, "0 to 0.3 eV": 0.2, "0 to 1.5 eV": 0.4}, "shares_at_the_fermi_level_percent": {"Al 3p": 36, "Mn 3d": 33, "Cu 3d": 7, "the rest": 24}, "states_at_the_fermi_level_per_eV_per_atom_of_its_element": {"Mn 3d": 0.5, "Cu 3d": 0.052, "Al 3p": 0.18}}, "ground_state": {"method": "r²SCAN", "program": "our DFT code", "energy_above_hull_meV_per_atom": 18, "magnetic_order": "ferromagnetic", "kind_of_order_is_decided_in_this_method": false}, "notes_on_the_results": {"notes": ["Within 1.5 eV of the Fermi level the density of states, per eV and atom and averaged over about 0.1 eV, is highest (0.67) at +1.45 eV. Within 1.5 eV of the Fermi level it is lowest (0.19) at +0.20 eV.", "The remaining notes are on the crystal's structure and ground state.", "The magnetic order is undecided, since the lowest states are too close to rank with confidence."]}, "run_times": {"this_property": ["Our DFT code, r²SCAN single point with density of states (6 atoms, 576 k-points, 3,703-point k-mesh for the density of states, spin-polarised): 17 s on 16 vCPUs (AMD EPYC)."]}}